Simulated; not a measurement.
{"fragment": "CH3C(CH)NC(CH3)(O)NC(CH2)CH2", "formula": "C8H11N2O", "face": "Cu(111)", "about": "Part of a network of reactions for the thermal atomic layer deposition of Cu on itself. The slab was cut from the crystal at rev-vdW-DF2's lattice (a = 3.608 Å), and is 6.2 Å thick, with its lowest 50% of atoms held. In rev-vdW-DF2's tests of this slab with Cl, CO and an adatom, a finer k-mesh than the energies' moved an energy of adsorption by up to 0.02 eV (1.4%), a wider cell (where the site was the same) by 0.03 eV (2.2%), and more held layers by 0.04 eV (3.0%), where the percentages are of those energies' mean size.", "method": "Plane-wave PAW DFT. rev-vdW-DF2 made the structures and vibrations, from starts that learned potentials proposed, and r²SCAN+rVV10, optB88-vdW and RPBE are single points on those structures. optB88-vdW is close kin to rev-vdW-DF2, so their agreement shows little, and RPBE has no dispersion, so it binds large fragments too weakly. A star marks what is adsorbed. Each fragment is alone in its cell on a clean face, where a film that grows is crowded and rough. Energies are electronic, with no zero-point energy unless they say so. The slab is Cu100, with its lowest 50 atoms held, in a cell of 1.41 nm² by 25 Å, with a dipole correction. Its k-mesh is 2×2 shifted for structures and 3×3 shifted for energies, which are extrapolated from a Gaussian smearing of 0.2 eV. Each energy had a search for lower electronic states. rev-vdW-DF2's also tested for a magnet, and the other methods have spin only where it found one. Free molecules and solids were relaxed in rev-vdW-DF2 too, in cells and meshes of their own, and each method has one cutoff for them and the slab. Atoms count as bonded within 1.22 times the sum of their covalent radii plus 0.1 Å, and hollows of different stacking aren't told apart. Wavenumbers are with the slab held still, so by the reduced mass the stretch of a bond to one of its atoms is too low, by up to about half where that atom is much the lighter.", "search": "The learned potential PET-MAD relaxed 112 starts, which were made by docking it at random sites. It then tried 96 changes to the lowest. Another learned potential relaxed 144 more starts. DFT relaxed 4 of the proposed structures.", "known_errors": ["Against 9 binding energies of H, O and small molecules on Ru, Rh and Ir, derived from measurements, the mean absolute error was 0.33 eV (29% of the mean size) in rev-vdW-DF2, 0.49 (43%) in r²SCAN+rVV10, 0.33 (29%) in optB88-vdW and 0.29 (25%) in RPBE. In rev-vdW-DF2, all of them were too strong. RPBE's error is mostly that of NH₃ and two alkanes, which it binds too weakly or not at all. In rev-vdW-DF2, 7 differences between them of over 0.2 eV (0.61 on average) were 25% off, and 100% had the right sign. So rev-vdW-DF2 missed our pass mark (0.2 eV and 25%, with differences under 50% off and 85% right in sign). Trends between faces are barely tested. No measured case had a halogen, a precursor or a large ligand, or was on Mo or a compound.", "A random 75 early fragments were searched again, about three times as hard and from another seed. In rev-vdW-DF2 that found a state over 0.1 eV lower (3% of a mean formation energy) in 6 of them, by at most 0.8 eV. The larger ones among them had had about 50 to 65 starts on PET-MAD, where later ones have 112."], "first_starts_that_became_something_else_on_PET-MAD": {"CH3C(O)NC(CH2)CH2* + CH3C(CH)N*": 8, "cyclo[C(CH3)(O)N(C(CH2)2)CHC(CH3)N]*": 5, "CH3C(CH)NC(CH3)O* + CH2C(CH2)N*": 5, "cyclo[C(CH2)CH2CHC(CH3)NC(CH3)(O)N]*": 3, "others": 17}, "formation_energy_eV": {"reaction": "8 CH4(g) + 2 NH3(g) + H2O(g) → CH3C(CH)NC(CH3)(O)NC(CH2)CH2* + 14.5 H2(g)", "rev-vdW-DF2": 10.53, "r²SCAN+rVV10": 11.0, "optB88-vdW": 10.37, "RPBE": 14.65, "range": "4.28 eV, 37% of their mean size (0.63 eV without RPBE)", "signs": "agree"}, "in_rev-vdW-DF2": {"bonded": "C to 2 Cu; N to 1 Cu (×2); O to 2 Cu; C to 1 Cu (×3)", "bonds_to_the_slab_Å": {"C1–Cu(s)": [1.99, 2.05], "N8–Cu(s)": [1.94], "O14–Cu(s)": [2.0, 2.04], "N15–Cu(s)": [2.04], "C16–Cu(s)": [2.23], "C17–Cu(s)": [2.11], "C20–Cu(s)": [2.17]}, "own_bonds_Å": {"C1–C3": 1.44, "C3–C4": 1.51, "C3–N8": 1.33, "N8–C9": 1.47, "C9–C10": 1.53, "C9–O14": 1.42, "C9–N15": 1.48, "N15–C16": 1.37, "C16–C17": 1.46, "C16–C20": 1.46}, "bader_charge_e": -1.73, "bader_charges_e": {"C1": -0.42, "C3": 0.52, "C4": 0.02, "N8": -1.08, "C9": 1.05, "C10": 0.03, "O14": -1.05, "N15": -1.04, "C16": 0.38, "C17": -0.22, "C20": -0.19}, "work_function_eV": {"clean": 5.04, "with_it": 4.31}, "d_band_centre_of_the_bonded_atoms_when_clean_eV": -2.45, "largest_move_of_a_slab_atom_Å": 0.18, "wavenumbers_cm-1": "66 76 90 118 159 188 228 232 252 264 286 301 302 324 347 376 387 433 473 496 529 575 612 632 647 688 709 713 776 808 821 844 877 921 933 978 983 1004 1039 1049 1087 1120 1149 1237 1252 1310 1340 1345 1389 1395 1404 1422 1427 1441 1456 2949 2961 2973 2990 3003 3012 3044 3045 3068 3071 3098", "poses_and_their_eV_above_it_on_the_structures_mesh": [["C to 2 Cu; N to 1 Cu (×2); O to 2 Cu; C to 1 Cu (×3)", 0.0], ["C to 3 Cu; N to 1 Cu (×2); O to 2 Cu; C to 1 Cu (×3)", 0.0], ["C to 2 Cu; N to 1 Cu (×2); O to 2 Cu; C to 1 Cu (×3)", 0.16], ["C to 2 Cu; N to 1 Cu; O to 2 Cu; N to 2 Cu; C to 1 Cu (×3)", 0.16]], "structure_Å": "C1 0.00 0.00 1.57; H2 0.00 -0.91 2.18; C3 0.43 1.15 2.33; C4 1.11 0.90 3.65; H5 2.06 1.44 3.70; H6 1.30 -0.17 3.79; H7 0.48 1.25 4.49; N8 0.24 2.37 1.82; C9 0.84 3.64 2.28; C10 0.62 3.94 3.76; H11 0.83 5.00 3.94; H12 -0.43 3.75 4.02; H13 1.27 3.35 4.41; O14 0.20 4.68 1.55; N15 2.26 3.53 1.89; C16 3.13 4.57 2.05; C17 4.54 4.22 1.96; H18 5.25 4.96 2.35; H19 4.78 3.20 2.26; C20 2.78 5.99 2.13; H21 1.76 6.23 2.44; H22 3.55 6.62 2.58; Cu(s) -1.29 0.27 0.09; Cu(s) 1.35 0.26 0.06; Cu(s) -0.05 2.48 -0.09; Cu(s) -1.27 4.75 0.14; Cu(s) 1.30 4.82 -0.12; Cu(s) 2.58 2.54 0.13; Cu(s) 3.99 4.78 0.01; Cu(s) 2.65 6.94 0.18"}, "run_times": ["a search for a fragment's poses with the learned potential PET-MAD (122 atoms): 1,346 s on 16 vCPUs (AMD EPYC).", "relaxations with a learned potential, and not DFT (122 atoms): 33 s on one shared H100.", "rev-vdW-DF2 relaxation of a slab, 5 runs (100 to 122 atoms): 52 to 792 s each on 16 vCPUs (AMD EPYC, Intel Xeon).", "rev-vdW-DF2 single point on a slab, with a search for lower electronic states, 3 runs (100 to 122 atoms): 39 to 955 s each on 16 vCPUs (AMD EPYC, Intel Xeon).", "r²SCAN+rVV10 single point on a slab, with a search for lower electronic states, 2 runs (100 to 122 atoms): 264 to 356 s each on 16 vCPUs (AMD EPYC, Intel Xeon).", "optB88-vdW single point on a slab, with a search for lower electronic states, 2 runs (100 to 122 atoms): 106 to 194 s each on 16 vCPUs (AMD EPYC, Intel Xeon).", "RPBE single point on a slab, with a search for lower electronic states, 2 runs (100 to 122 atoms): 118 to 418 s each on 16 vCPUs (Intel Xeon).", "rev-vdW-DF2 force constants of an adsorbate by finite differences in the DFT code, 4 runs (122 atoms): 1,501 to 3,394 s each on 16 vCPUs (AMD EPYC, Intel Xeon)."]}